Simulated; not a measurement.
{"material": "amorphous SiO₂/largely crystalline HfO₂ with an oxide layer of Ti, at 3.6×10¹⁴ cations/cm²", "family": "thinner and thicker dipole layers between amorphous silica and largely crystalline hafnia", "design": {"dopant": "Ti", "codopant": null, "share": 50, "cations": 4}, "added_cations_1e14_per_cm2": {"Ti": 3.63}, "method": "Learned potentials made this structure. NEP89 quenched the two films, and PET-MAD relaxed them, and then, with every mass set to 25 u, melted the middle of the stack at 5000 K, held it at 3200 K for 4.5 ps, cooled it to 1400 K in 9 ps and then to 100 K, and relaxed it. r²SCAN at 500 eV (PAW, Γ point, dipole correction) then relaxed it for up to 12 steps, towards 0.12 eV/Å. Atoms tagged 0 stayed where the potentials put them, and those tagged 2 moved as one body. The undoped stacks' and crystalline oxides' values were calculated beforehand in the DFT code, with the same PAW files. A threshold shift is the vacuum step of a blank, which is the same stack with a layer of HfO₂, less this stack's. The blank's layer has as many cations as this one. What HSE06 adds to the blank is taken from a blank with eight. No cell was tested for whether bonds still join the silica to the hafnia.", "check_against_measurements": "At this dose the method failed its check. With La, Al and Y, mean shifts from the blank were 0.165 V off, where predicting no shift gives 0.166, though the three came out in the measured order. From the stack with no layer, which wasn't the check's zero, they were 0.05 V off. The measured values were interpolated or scaled from other doses, and the other elements and quantities are unchecked at this one. Measured with Ti alone, in other stacks: about +0.25 V for 1 nm of its oxide (Maeng et al., Applied Physics Letters 96, 082905, 2010).", "limits": "There is no silicon channel, gate metal or fixed charge, and the layer was put at the interface by hand. The potentials have no explicit long-range electrostatics. PET-MAD's energies favour large dipoles more than r²SCAN's do, so it probably exaggerates differences between layers. The slab's free faces can set its gap. The melt's height is fixed by an assumed volume for each oxide, which the added thickness mostly repeats.", "note": "This is one small glass. Its step scatters from glass to glass by 0.6 to 1.2 V, depending on the layer, so only the mean of many is a prediction. A state's shares are as the DFT code divides it among the atoms, and another division would give other shares.", "zero_of_the_shifts": "The blank only adds HfO₂ to HfO₂, which should shift nothing, yet its vacuum step lies 0.21 ± 0.05 V from that of the stack with no layer, for an unknown cause. So the zero of these shifts is unsure by about that much, and those from the blank were mostly more negative than the measured ones. This layer's mean shift is negative from the blank and positive from the stack with no layer, so the calculation doesn't show which way it moves a threshold.", "threshold_shift_of_all_cells_V": {"mean": -0.083, "standard_error": 0.065, "cells": 126, "mean_from_the_stack_with_no_layer": 0.122}, "r2SCAN": {"vacuum_step_hafnia_less_silica_eV": -0.31, "slab_gap_eV": 3.374, "highest_filled_state_shares": {"O": 0.95, "Si": 0.0, "Hf": 0.05, "Ti": 0.0}, "lowest_empty_state_shares": {"O": 0.19, "Si": 0.01, "Hf": 0.01, "Ti": 0.79}, "threshold_shift_V": -1.532, "largest_force_left_eV_per_angstrom": 0.071, "dopants": {"Ti": {"effective_coordination_number": 4.84, "oxygen_bond_angstrom": 1.898, "share_of_its_oxygens_on_Si": 0.21, "share_of_its_oxygens_on_Hf": 0.79}}, "Si_O_Si_bridges": 43, "oxygens_on_one_Si": 9, "O_O_bonds": 0}, "structure_from_the_learned_potentials": {"cell_angstrom": [10.5, 10.5, 28.0], "elements": "O Si O Si O O O Si Si Si Si O O O O O O O Si O O O O O O O O Si Si O O O Si Si Si Si O O O O O Si O Si Si O O Si O O O Si Si Si O O Si O O O O O O O O O O Si Si O O Si O O O Hf Hf O O O O Hf Hf O O Hf O O O Hf Hf O Hf O O O O O O Hf Hf Hf O Hf Hf O O O O O O O O O Hf Hf Hf O O O O Hf Hf O O O Hf O O Hf O Hf Hf O Hf O O O O Hf O O O O Ti O Ti O O Ti Ti O O O O O", "tags": "000111001000100001110011001000101100001100001110000111111100111110111110122111221122221221111121112222111211111111122221222222111121212122122222111111111111", "positions_angstrom": [[5.39, 8.342, 5.895], [2.246, 3.444, 5.979], [2.34, 6.485, 7.963], [2.283, 7.936, 11.868], [8.984, 5.907, 10.116], [7.432, 8.262, 12.238], [1.194, 2.421, 5.261], [0.856, 8.887, 6.477], [7.665, 5.004, 10.073], [4.861, 2.137, 6.593], [2.404, 6.354, 6.334], [0.125, 1.775, 7.586], [9.826, 8.928, 10.067], [1.341, 10.381, 6.04], [5.27, 7.155, 8.21], [6.27, 3.005, 6.605], [5.158, 4.375, 8.454], [3.923, 3.265, 10.648], [1.068, 1.53, 11.315], [5.328, 7.112, 12.948], [3.773, 2.955, 5.686], [7.704, 4.504, 8.489], [0.603, 7.926, 12.102], [4.386, 4.948, 13.8], [3.962, 6.274, 5.965], [1.108, 8.76, 8.075], [2.415, 8.177, 10.231], [6.443, 4.4, 7.458], [5.823, 9.786, 6.509], [7.312, 9.922, 5.92], [7.725, 10.316, 10.577], [1.628, 7.661, 5.739], [3.955, 6.482, 13.554], [9.182, 3.25, 11.865], [0.986, 2.712, 8.566], [5.941, 8.342, 9.066], [6.418, 5.698, 6.466], [5.719, 9.681, 8.137], [2.864, 6.496, 12.321], [1.06, 10.418, 11.323], [4.353, 1.982, 8.145], [0.433, 1.247, 6.083], [5.031, 0.62, 6.035], [8.786, 10.09, 6.472], [10.478, 9.282, 11.492], [5.419, 8.318, 10.582], [0.588, 8.214, 14.872], [1.553, 7.498, 8.976], [9.752, 8.802, 6.209], [9.444, 0.815, 5.621], [1.853, 4.984, 5.644], [1.717, 2.0, 14.219], [10.397, 5.147, 10.232], [6.189, 7.332, 11.647], [2.787, 9.03, 12.935], [1.926, 2.005, 12.587], [7.756, 9.902, 12.152], [7.925, 3.625, 10.89], [0.121, 3.906, 9.214], [8.699, 10.322, 8.088], [7.557, 8.154, 9.067], [6.562, 5.963, 10.818], [3.459, 7.272, 14.855], [0.829, 6.368, 9.862], [1.605, 1.92, 9.828], [2.088, 3.343, 7.578], [10.346, 4.423, 11.697], [8.459, 9.454, 9.405], [4.351, 3.202, 9.204], [9.972, 1.902, 11.414], [9.565, 5.828, 13.971], [5.295, 6.881, 6.609], [0.97, 9.642, 17.016], [7.788, 0.508, 22.735], [7.459, 9.258, 20.921], [4.857, 5.743, 18.495], [4.595, 9.155, 18.457], [0.922, 7.46, 19.1], [10.228, 0.513, 22.684], [4.931, 9.264, 20.725], [5.701, 2.598, 14.499], [9.846, 4.208, 15.009], [1.097, 4.008, 21.21], [2.536, 4.006, 22.736], [4.978, 7.512, 22.683], [8.933, 5.758, 22.31], [0.984, 2.16, 17.154], [7.787, 4.008, 22.739], [2.21, 2.258, 20.922], [2.283, 3.784, 17.247], [2.391, 8.995, 14.973], [9.346, 9.654, 12.637], [10.193, 2.345, 18.663], [9.177, 7.226, 17.989], [2.537, 0.507, 22.736], [6.607, 5.756, 17.261], [8.553, 3.135, 13.335], [0.618, 0.512, 19.098], [7.46, 2.259, 20.923], [3.682, 5.757, 22.311], [3.683, 9.256, 22.31], [6.347, 4.009, 21.211], [0.509, 4.955, 16.634], [10.398, 5.756, 18.535], [7.37, 3.786, 17.582], [2.209, 9.258, 20.922], [8.402, 1.841, 18.06], [3.569, 4.04, 18.81], [0.23, 2.542, 14.476], [1.018, 4.009, 19.043], [3.439, 2.113, 17.024], [6.067, 3.947, 19.142], [7.098, 0.536, 13.025], [6.07, 9.343, 17.057], [4.686, 2.187, 18.65], [1.096, 0.508, 21.211], [8.933, 2.258, 22.312], [10.228, 4.013, 22.68], [10.182, 2.265, 20.726], [9.018, 4.249, 18.61], [7.788, 7.508, 22.736], [1.097, 7.508, 21.208], [8.933, 9.258, 22.311], [2.537, 7.506, 22.734], [10.181, 9.267, 20.724], [10.181, 5.767, 20.725], [10.322, 9.113, 18.507], [3.753, 7.344, 18.286], [7.663, 0.794, 15.646], [9.438, 7.747, 14.061], [2.21, 5.756, 20.922], [7.375, 7.757, 17.266], [6.347, 7.508, 21.21], [2.084, 0.595, 14.919], [6.346, 0.507, 21.21], [4.095, 4.77, 16.54], [7.46, 5.757, 20.924], [10.228, 7.513, 22.681], [6.166, 7.576, 19.06], [3.682, 2.257, 22.312], [4.932, 2.264, 20.728], [4.977, 4.012, 22.683], [4.978, 0.509, 22.682], [4.931, 5.766, 20.726], [7.189, 0.48, 17.417], [3.447, 9.674, 16.677], [4.358, 3.726, 15.061], [8.155, 3.613, 15.747], [2.578, 3.241, 14.903], [7.328, 1.925, 14.318], [2.254, 0.505, 17.34], [6.067, 2.25, 17.189], [8.072, 7.901, 15.4], [8.445, 9.637, 17.927], [3.4, 0.406, 18.846], [6.025, 0.506, 19.049]]}, "structure_after_r2SCAN": {"cell_angstrom": [10.5, 10.5, 28.0], "elements": "O Si O Si O O O Si Si Si Si O O O O O O O Si O O O O O O O O Si Si O O O Si Si Si Si O O O O O Si O Si Si O O Si O O O Si Si Si O O Si O O O O O O O O O O Si Si O O Si O O O Hf Hf O O O O Hf Hf O O Hf O O O Hf Hf O Hf O O O O O O Hf Hf Hf O Hf Hf O O O O O O O O O Hf Hf Hf O O O O Hf Hf O O O Hf O O Hf O Hf Hf O Hf O O O O Hf O O O O Ti O Ti O O Ti Ti O O O O O", "tags": "000111001000100001110011001000101100001100001110000111111100111110111110122111221122221221111121112222111211111111122221222222111121212122122222111111111111", "positions_angstrom": [[5.39, 8.342, 5.895], [2.246, 3.444, 5.979], [2.34, 6.485, 7.963], [2.281, 7.819, 11.843], [8.979, 5.876, 10.175], [7.425, 8.167, 12.232], [1.194, 2.421, 5.261], [0.856, 8.887, 6.477], [7.676, 4.958, 10.087], [4.861, 2.137, 6.593], [2.404, 6.354, 6.334], [0.125, 1.775, 7.586], [9.823, 8.855, 10.038], [1.341, 10.381, 6.04], [5.27, 7.155, 8.21], [6.27, 3.005, 6.605], [5.158, 4.375, 8.454], [3.856, 3.305, 10.622], [1.135, 1.42, 11.263], [5.281, 7.026, 12.921], [3.773, 2.955, 5.686], [7.704, 4.504, 8.489], [0.596, 7.806, 12.036], [4.387, 4.77, 13.611], [3.962, 6.274, 5.965], [1.108, 8.76, 8.075], [2.436, 8.13, 10.219], [6.443, 4.4, 7.458], [5.823, 9.786, 6.509], [7.312, 9.922, 5.92], [7.73, 10.242, 10.574], [1.628, 7.661, 5.739], [3.916, 6.306, 13.452], [9.249, 3.169, 11.832], [0.986, 2.712, 8.566], [5.941, 8.342, 9.066], [6.418, 5.698, 6.466], [5.719, 9.681, 8.137], [2.847, 6.346, 12.204], [1.081, 10.309, 11.253], [4.353, 1.982, 8.145], [0.433, 1.247, 6.083], [5.031, 0.62, 6.035], [8.786, 10.09, 6.472], [10.491, 9.189, 11.464], [5.43, 8.285, 10.581], [0.545, 8.018, 14.771], [1.553, 7.498, 8.976], [9.752, 8.802, 6.209], [9.444, 0.815, 5.621], [1.853, 4.984, 5.644], [1.857, 1.692, 14.158], [10.408, 5.133, 10.244], [6.163, 7.265, 11.639], [2.79, 8.837, 12.958], [2.053, 1.807, 12.526], [7.782, 9.804, 12.144], [7.971, 3.573, 10.887], [0.121, 3.906, 9.214], [8.699, 10.322, 8.088], [7.554, 8.132, 9.02], [6.547, 5.898, 10.811], [3.377, 6.97, 14.798], [0.798, 6.362, 9.817], [1.637, 1.876, 9.783], [2.088, 3.343, 7.578], [10.392, 4.364, 11.682], [8.469, 9.416, 9.387], [4.326, 3.213, 9.194], [10.051, 1.838, 11.36], [9.738, 5.568, 13.99], [5.295, 6.881, 6.609], [1.155, 9.148, 16.962], [7.983, 0.008, 22.693], [7.655, 8.758, 20.88], [5.048, 5.29, 18.462], [4.781, 8.702, 18.437], [1.087, 6.979, 19.058], [10.424, 0.013, 22.642], [5.127, 8.764, 20.683], [5.908, 2.497, 14.527], [10.007, 3.923, 14.992], [1.293, 3.508, 21.168], [2.732, 3.507, 22.695], [5.174, 7.013, 22.642], [9.129, 5.258, 22.268], [1.118, 1.702, 17.119], [7.983, 3.508, 22.697], [2.406, 1.758, 20.881], [2.463, 3.318, 17.208], [2.372, 8.726, 15.032], [9.368, 9.55, 12.605], [10.348, 1.881, 18.624], [9.378, 6.731, 17.866], [2.733, 0.007, 22.694], [6.79, 5.261, 17.221], [8.674, 2.967, 13.31], [0.84, 0.018, 19.029], [7.655, 1.76, 20.881], [3.878, 5.258, 22.27], [3.879, 8.757, 22.268], [6.543, 3.51, 21.17], [0.716, 4.53, 16.602], [10.58, 5.28, 18.503], [7.538, 3.29, 17.559], [2.405, 8.758, 20.88], [8.57, 1.354, 18.025], [3.773, 3.591, 18.746], [0.393, 2.294, 14.414], [1.209, 3.528, 18.998], [3.547, 1.613, 17.098], [6.252, 3.456, 19.107], [7.149, 0.446, 13.015], [6.234, 8.886, 17.008], [4.873, 1.714, 18.632], [1.292, 0.008, 21.169], [9.129, 1.759, 22.27], [10.424, 3.514, 22.639], [10.378, 1.765, 20.684], [9.207, 3.76, 18.549], [7.984, 7.008, 22.694], [1.293, 7.008, 21.166], [9.128, 8.758, 22.269], [2.733, 7.007, 22.693], [10.377, 8.767, 20.683], [10.377, 5.267, 20.683], [10.49, 8.615, 18.451], [3.94, 6.892, 18.285], [7.823, 0.442, 15.582], [9.455, 7.467, 13.954], [2.405, 5.257, 20.88], [7.549, 7.289, 17.215], [6.543, 7.008, 21.169], [2.149, 0.268, 14.82], [6.542, 0.008, 21.168], [4.23, 4.409, 16.476], [7.656, 5.257, 20.882], [10.424, 7.013, 22.639], [6.363, 7.096, 19.005], [3.878, 1.757, 22.27], [5.128, 1.764, 20.686], [5.173, 3.512, 22.641], [5.174, 0.01, 22.641], [5.127, 5.267, 20.685], [7.351, 0.004, 17.337], [3.579, 9.296, 16.702], [4.487, 3.574, 14.897], [8.361, 3.175, 15.728], [2.791, 2.837, 14.912], [7.51, 1.736, 14.378], [2.392, 0.072, 17.479], [6.228, 1.758, 17.159], [8.107, 7.5, 15.318], [8.618, 9.141, 17.861], [3.581, -0.074, 18.928], [6.217, 0.015, 19.002]]}, "run_times": ["melt and quench of 2 cells with the learned potential PET-MAD, 64 runs (156 atoms): 2,020 to 5,730 s each on 4 vCPUs (AMD EPYC, Intel Xeon).", "r²SCAN relaxation, 128 runs (156 atoms): 102 to 724 s each on 16 vCPUs (AMD EPYC, Intel Xeon).", "HSE06 single point, 4 runs (156 atoms): 364 to 575 s each on 16 vCPUs (AMD EPYC)."]}